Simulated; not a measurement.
{"formula": "CeUVO6", "space_group": "P-31c", "property": "orbital make-up of the electronic states", "method": {"name": "r²SCAN+U (U = 1 eV on Ce, 1 eV on uranium and 1 eV on V), with Löwdin's projections of the states", "program": "dft", "known_error": "We haven't tested it with a U on an f shell, and without a U another choice of orbitals often changes a share by 10 to 60% of itself, and typically moves a centre by 0.1 eV, or by 0.3 for an early metal's d and 0.7 for a metal's p."}, "notes": ["The DFT code projects the states on free atoms' orbitals, made orthogonal by Löwdin's method, and our own script averages over energy, so counts and shares are approximate.", "A shell's centre is the mean energy of the middle 80% of its filled states, over all its element's atoms, and its marks are the means around their 10% and 90% points. Its count includes its share of the bonds, so a formally empty shell has one too.", "What a shell has below the lowest energy that is counted, as in the 2s bands of N, O and F, is left out, so its count can be short.", "Energies are from the valence-band top, and states are counted down to −12 eV. A shell may have gaps between its marks, so its centre is a mean and needn't be a level. Weight in a distant band can pull a mark far out, and the centre too.", "The U lowers the filled states of the shell that it acts on and raises the empty ones, so these figures depend on its size.", "In reality the 5f states of U are much changed by spin–orbit coupling and by correlation, which are left out, so their figures are only a rough guide.", "The shares of the highest filled and the lowest empty state are means over any states that are degenerate with them. Those within 0.3 eV can differ, since a flatter band nearby can outweigh that state.", "Most metals' empty p shells aren't projected on, so their neighbours' counts and shares take in part of that weight.", "The d shells of Ce and U are wide enough to take in part of the neighbours' states, so their weight in the filled states can be too high.", "These states are calculated without spin–orbit coupling, which would split Ce 4f, and could mix or swap the make-up of the band edges.", "The remaining notes are on the crystal's structure and ground state.", "The ground state's two gaps alone don't show whether spin–orbit coupling has inverted the bands.", "In our tests on oxides, the gap in r²SCAN with a U missed measured ones by 0.5 eV on average, and was about as often too wide as too narrow.", "r²SCAN+U can choose the wrong magnetic order, or give one to a crystal that really has none."], "caution": "The crystal's structure or ground state is in some doubt; see the notes after the results.", "values": {"filled_shells": {"Ce 5d": {"electrons_per_atom": 1.0, "centre_eV": -5.0, "lower_mark_eV": -6.2, "upper_mark_eV": -3.0}, "Ce 4f": {"electrons_per_atom": 1.2, "centre_eV": -0.27, "lower_mark_eV": -3.5, "upper_mark_eV": 0.0}, "U 6d": {"electrons_per_atom": 1.7, "centre_eV": -5.68, "lower_mark_eV": -6.4, "upper_mark_eV": -4.1}, "U 5f": {"electrons_per_atom": 2.4, "centre_eV": -4.07, "lower_mark_eV": -5.4, "upper_mark_eV": -2.5}, "V 3d": {"electrons_per_atom": 3.1, "centre_eV": -3.04, "lower_mark_eV": -5.9, "upper_mark_eV": -0.7}, "O 2p": {"electrons_per_atom": 4.7, "centre_eV": -4.48, "lower_mark_eV": -6.1, "upper_mark_eV": -2.9}}, "shares_within_0.3_eV_of_the_valence_band_top_percent": {"Ce 4f": 99}, "shares_within_0.3_eV_of_the_conduction_band_bottom_percent": {"U 5f": 97, "V 3d": 1, "O 2p": 1}, "shares_of_the_highest_filled_state_percent": {"Ce 4f": 99}, "shares_of_the_lowest_empty_state_percent": {"U 5f": 99, "Ce 5d": 1}, "other_spins_edge_below_the_valence_band_top_eV": 2.36, "other_spins_edge_above_the_conduction_band_bottom_eV": 0.16, "top_and_bottom_have_opposite_spins": false}, "structure": {"cell": {"a": 5.404, "c": 10.215}, "sites": [["Ce", "2b", 0, 0, 0], ["U", "2c", "1/3", "2/3", 0.25], ["V", "2d", "2/3", "1/3", 0.25], ["O", "12i", 0.0094, 0.3628, 0.6428]], "relaxed_in": "r²SCAN+U (U = 1 eV on Ce, 1 eV on uranium and 1 eV on V)", "starting_structure": "a calculated one from the Alexandria database"}, "ground_state": {"method": "r²SCAN+U", "program": "dft", "energy_above_hull_meV_per_atom": 147, "magnetic_order": "ferromagnetic"}, "notes_on_the_results": {"notes": ["The remaining notes are on the crystal's structure and ground state.", "The electrons with a U may settle in several states, and this is the lowest that a search found in this cell."]}, "run_times": {"this_property": ["r²SCAN+U single point with density of states (18 atoms, 108 k-points, 864-point k-mesh for the density of states, spin-polarised): 50 s on 16 vCPUs (AMD EPYC)."]}}